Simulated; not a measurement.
{"formula": "La2Au6Ge3", "space_group": "P-62m", "property": "optical response and colour of a metal", "method": {"name": "r²SCAN", "program": "our DFT code", "known_error": "In our tests on 21 metals, its reflectance near 633 nm missed the measured one by 4 percentage points in the median, but by 19 to 28 in copper, TiN and AuAl₂, and in an earlier test by 38 in VN."}, "notes": ["The spectrum is that of independent particles, without local fields or spin–orbit coupling. The free electrons' damping isn't calculated, but taken as 0.1 eV. The transitions between bands are smeared by 0.1 eV, and their lifetimes, which would smooth peaks and dips, are left out.", "A reflectance is a flat surface's at normal incidence, and the colour is that of its mirror reflection in daylight. They and ε are means over polarisations. The film is free-standing and has that mean ε, and the sunlight is AM1.5G. The sphere is far smaller than the wavelength, and a value for a range is a mean over photon energy. The dip is the lowest clear local minimum from 390 to 750 nm, and its place is only rough.", "r²SCAN puts the filled d bands of Au too high, so any transitions from them begin too low, in a true metal by some tenths of an eV. r²SCAN misplaces the f levels of La, so the transitions from or to them are unreliable.", "The lowest plasmon is taken as the first energy at which ε₁ rises through zero with an ε₂ under 2, or under 5 if that zero is sharp. The strongest peak of energy loss can lie far higher. Over 8 eV ε₁ often grazes zero, so the plasmon can be many eV wide, and another zero could have counted. Its energy hasn't been tested against measurement."], "structure": {"cell": {"a": 7.796, "c": 4.483}, "sites": [["La", "2c", "1/3", "2/3", 0], ["Au", "3f", 0.2078, 0, 0], ["Au", "3g", 0.6767, 0, 0.5], ["Ge", "3g", 0.3527, 0, 0.5]], "relaxed_in": "r²SCAN", "starting_structure": "a calculated one from the Alexandria database"}, "values": {"unscreened_plasma_energy_of_free_electrons_eV": 3.41, "least_unscreened_plasma_energy_over_polarisations_eV": 2.83, "polarisation_of_plasmon_and_onset": "along c", "lowest_plasmon_eV": 11.67, "interband_onset_eV": null, "reflectance_percent": {"450 nm": 47, "550 nm": 51, "633 nm": 52, "650 nm": 53}, "permittivity_at_633_nm": {"ε1": -2.3, "ε2": 16}, "dip_in_reflectance": {"wavelength_nm": 480, "reflectance_percent": 44}, "interband_ε2": {"0.5 eV": 82, "0.75 eV": 55, "1 eV": 35, "1.25 eV": 30, "1.5 eV": 21, "2 eV": 15, "3 eV": 13, "5 eV": 6.4}, "plasmonic_quality_−ε1/ε2_at_633_nm": 0.14, "colour_CIELAB": {"L*": 76, "a*": 1, "b*": 4, "C*": 4}, "sunlight_absorbed_by_an_opaque_piece_percent": 42, "daylight_through_a_10_nm_film_percent": 30, "width_of_hyperbolic_range_eV": 0.0, "absorption_of_a_small_sphere_in_water_um2_per_um3": {"400 to 700 nm": 18, "700 to 1350 nm": 5.9}, "mean_interband_ε2_from_800_to_2500_nm": 41}, "ground_state": {"method": "r²SCAN", "program": "our DFT code", "energy_above_hull_meV_per_atom": 18, "magnetic_order": "none"}, "repeats": [{"of": "a metal's optical spectrum", "report": ["Where the record gives no value, any figure that this repeat has for it isn't a value either.", "Optical spectrum by independent particles, in VASP with r²SCAN, on the structure that r²SCAN relaxed in our DFT code, without local fields or spin–orbit coupling. It takes from our DFT code what the highest bands add to ε₁. The free electrons' damping isn't calculated, but taken as 0.1 eV. VASP smears the transitions by 0.24 eV, against 0.1 in our DFT code, so more of the lowest ones' absorption can show at 0.5 eV.", "The free electrons' plasma energy is 3.36 eV (2.9 across c and 4.2 along c). The plasmon is given for light polarised along c, where the crystal conducts best. That polarisation's ε₁ first rises through zero at 2.09 eV, but with an ε₂ of 12 that is too damped to count as a plasmon. The lowest zero that is sharp, or has little loss, is the plasmon at 11.72 eV.", "The transitions between bands give a mean ε₂ of 77 at 0.5 eV, 37 at 1 eV, 16 at 2 eV, 13 at 3 eV and 6.6 at 5 eV. For light polarised along c, their ε₂ is already over 1 at 0.3 eV, the lowest energy that is looked at, so no onset is given. A clear window, in which it stays under 1 just above the plasmon, is looked for only where the plasmon lies under 5 eV.", "At 633 nm (1.96 eV) the mean ε is −2.2 + 16i, so that −ε₁/ε₂ is 0.13, and a flat surface reflects 53%, as a mean over polarisations. By axis it reflects 55% across c and 48% along c, a contrast of 7 points.", "It reflects 47% at 450 nm, 50% at 550 nm and 54% at 650 nm. In daylight that is a lightness L* of 76, with a* = 2 (red is positive and green negative) and b* = 4 (yellow is positive and blue negative), for a chroma of 4.", "An opaque piece absorbs 42% of sunlight (AM1.5G), and a free film 10 nm thick, with its ε averaged over directions, would pass 30% of daylight.", "A sphere of it in water, far smaller than the wavelength, has a cross-section for absorption, in μm² for each μm³, of 18 from 400 to 700 nm and 5.8 from 700 to 1350 nm, as means over photon energy. It has no strong, clear peak between 0.5 and 5 eV, but rises to 74 by 5 eV. The sphere's plasmon needs ε₁ near −3.5 and a small ε₂.", "From 800 to 2500 nm the transitions between bands give a mean ε₂ of 41. Within that range their ε₂ is 77 at 0.5 eV, 55 at 0.75 eV, 37 at 1 eV, 29 at 1.25 eV and 22 at 1.5 eV.", "From 2.09 eV to 3.00 eV, ε₁ is negative for one polarisation and positive for another, and that is the widest of several such stretches. But to count as hyperbolic it has to be larger in size than ε₂ in both, and no such range is 0.05 eV wide. Within that stretch it comes nearest at 2.41 eV, where ε is −1.7 + 13i across c and 1.5 + 13i along c.", "These values are from the mean of the spectra on several k-meshes, whose plasma energies are 3.3, 3.4 and 3.4 eV."]}], "notes_on_the_results": {"notes": ["The free electrons' plasma energy is 3.41 eV (2.8 across c and 4.3 along c). The plasmon is given for light polarised along c, where the crystal conducts best. That polarisation's ε₁ first rises through zero at 2.06 eV, but with an ε₂ of 12 that is too damped to count as a plasmon. The lowest zero that is sharp, or has little loss, is the plasmon at 11.67 eV.", "For light polarised along c, the ε₂ of the transitions between bands is already over 1 at 0.3 eV, the lowest energy that is looked at, so no onset is given. A clear window, in which it stays under 1 just above the plasmon, is looked for only where the plasmon lies under 5 eV.", "At 633 nm, depending on the polarisation, it reflects 55% across c and 47% along c, a contrast of 8 points.", "Between 0.5 and 5 eV, a small sphere of it in water absorbs with its most prominent peak at 3.36 eV, where its cross-section for each volume is 35 μm² per μm³ and ε is −1.6 + 8.7i for the polarisation that absorbs most. By 5 eV that cross-section has risen further, to 75. The sphere's plasmon needs ε₁ near −3.5 and a small ε₂.", "From 2.07 eV to 2.52 eV, ε₁ is negative for one polarisation and positive for another, and that is the widest of several such stretches. But to count as hyperbolic it has to be larger in size than ε₂ in both, and no such range is 0.05 eV wide. Within that stretch it comes nearest at 2.28 eV, where ε is −3.8 + 14i across c and 1.5 + 13i along c."]}, "run_times": {"this_property": ["Our DFT code, r²SCAN single point with independent-particle optics (11 atoms, 360 k-points, 184 bands, k·p interpolation between the k-points): 2.6 min on 4 vCPUs (AMD EPYC)."]}}